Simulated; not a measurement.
{"formula": "TlGdW2O8", "space_group": "C2/c", "property": "effective masses", "method": {"name": "r²SCAN without spin–orbit coupling or phonons, as the bare bands' conductivity masses, averaged over each edge's carriers at 300 K", "program": "The DFT code and BoltzTraP2 26.3.1", "known_error": "We have no test on magnets, whose masses depend strongly on the functional."}, "notes": ["A carrier's mass is the harmonic mean over directions.", "The distance to the next band is the least at one k-point, among the states within 0.1 eV of the edge.", "Spin–orbit coupling on its heavy atoms can change the masses markedly.", "The moments are held in their order, which a real crystal may have lost at 300 K. Another order, even of nearly the same energy, can halve or double a heavy mass.", "Coordinates of k are in the reciprocal axes of the conventional cell.", "The remaining notes are on the crystal's structure and ground state.", "In a wide-gap oxide of Ti, V, Nb, Ta, Mo or W, the gap in r²SCAN is typically 0 to 15% below the measured edge of absorption, by our tests.", "r²SCAN can choose the wrong magnetic order, or give one to a crystal that really has none."], "caution": "The crystal's structure or ground state is in some doubt; see the notes after the results.", "structure": {"cell": {"a": 10.746, "b": 10.557, "c": 7.571, "beta": 130.64}, "sites": [["Tl", "4e", 0, 0.2056, 0.25], ["Gd", "4e", 0, 0.7728, 0.25], ["W", "8f", 0.1951, 0.4991, 0.733], ["O", "8f", 0.0245, 0.3936, 0.9725], ["O", "8f", 0.1295, 0.0793, 0.6909], ["O", "8f", 0.1889, 0.4283, 0.4406], ["O", "8f", 0.2286, 0.1566, 0.1303]], "relaxed_in": "r²SCAN", "starting_structure": "a calculated one from the Materials Project"}, "values": {"electron_mass_mₑ": 2.2, "electron_masses_by_direction_mₑ": {"at 19° from c": 1.1, "at 19° from the normal to the bc plane": 2.8, "along b": 7.1}, "electron_density_of_states_mass_mₑ": 3.8, "effective_density_of_conduction_states_at_300_K_per_cm3": 1.9e+20, "conduction_bottom_at": "near k = (0, 1, 0.22)", "distance_to_the_next_conduction_band_of_its_spin_eV": 0.16, "hole_mass_mₑ": 1.6, "hole_masses_by_direction_mₑ": {"along b": 1.4, "along [10−1]": 1.6, "at 21° from the normal to the ab plane": 2.0}, "hole_density_of_states_mass_mₑ": 1.5, "effective_density_of_valence_states_at_300_K_per_cm3": 4.7e+19, "valence_top_at": "zone-boundary point k = (0, 1, 0)", "distance_to_the_next_valence_band_of_its_spin_eV": 0.08}, "ground_state": {"method": "r²SCAN", "program": "dft", "energy_above_hull_meV_per_atom": 0, "magnetic_order": "antiferromagnetic", "kind_of_order_is_decided_in_this_method": false}, "notes_on_the_results": {"notes": ["The remaining notes are on the crystal's structure and ground state.", "The magnetic order is undecided, since the lowest states are too close to rank with confidence."]}, "run_times": {"this_property": ["r²SCAN single point with band energies, 6 runs (24 atoms, 5×5×5 k-mesh, spin-polarised): from 36 s (bands at 1 k-point) to 3.7 min (bands at 320 k-points) on 16 vCPUs, summing to 13 min.", "BoltzTraP2, band interpolation and Boltzmann transport (24 atoms, 14 bands, 567 irreducible k-points): 10 s on 4 vCPUs (AMD EPYC).", "Together these used 3.5 vCPU-hours."]}}